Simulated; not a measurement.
{"formula": "Na2CoPt2O6", "space_group": "C2/m", "property": "refractive index and optical absorption", "method": {"name": "r²SCAN+U by independent particles, moved to HSE06's gap, without excitons, local fields, phonons or spin–orbit coupling", "program": "dft", "known_error": "We have no test on magnets, and in our tests on 54 other crystals with direct gaps over 1.2 eV, it missed the refractive index measured below the gap by 3% on average."}, "notes": ["In a magnet one shift for all transitions is crude, and those within an ion's own shell, which colour many such crystals, are missing. If p, d or f levels of Pt form a band edge, spin–orbit coupling mixes them, which can brighten a weak or forbidden transition, though not one that parity forbids, and can shrink the spread between polarisations.", "The onsets share the error of HSE06's gap. In our tests on 44 magnetic insulators of 3d metals, HSE06 missed the measured gap, mostly an edge of absorption, by 0.7 eV on average, and was usually too wide.", "Coordinates of k are in the reciprocal axes of the conventional cell.", "The remaining notes are on the crystal's structure and ground state.", "In our tests on oxides, the gap in r²SCAN with a U missed measured ones by 0.5 eV on average, and was about as often too wide as too narrow.", "r²SCAN+U can choose the wrong magnetic order, or give one to a crystal that really has none."], "caution": "The crystal's structure or ground state is in some doubt; see the notes after the results.", "values": {"refractive_index_at_long_wavelengths": 2.21, "electronic_permittivity": 4.88, "refractive_index_at_589_nm": 2.31, "refractive_index_at_589_nm_by_polarisation": {"perpendicular to the ab plane": 2.05, "along b": 2.42, "along a": 2.43}, "birefringence_at_long_wavelengths": 0.326, "birefringence_at_589_nm": 0.38, "abbe_number": 16, "onset_of_direct_absorption_at_1_per_μm_eV": 3.33, "onset_above_band_gap_eV": 0.22, "onset_of_direct_absorption_at_10_per_μm_eV": 3.81, "direct_absorption_at_589_nm_per_μm": 0, "efficiency_of_an_ideal_solar_cell_0.5_μm_thick_by_direct_absorption_percent": 2.0}, "structure": {"cell": {"a": 5.318, "b": 9.354, "c": 5.586, "beta": 108.26}, "sites": [["Na", "4g", 0, 0.1638, 0], ["Co", "2c", 0, 0, 0.5], ["Pt", "4h", 0, 0.3347, 0.5], ["O", "4i", 0.2738, 0, 0.3079], ["O", "8j", 0.2332, 0.1747, 0.6941]], "relaxed_in": "r²SCAN+U (U = 2.3 eV on Co)", "starting_structure": "a calculated one from the Alexandria database"}, "ground_state": {"method": "r²SCAN+U", "program": "dft", "energy_above_hull_meV_per_atom": 0, "magnetic_order": "ferromagnetic", "kind_of_order_is_decided_in_this_method": false}, "notes_on_the_results": {"notes": ["Every transition is moved up by 1.12 eV, which makes the least direct gap 3.24 eV, as in HSE06. The band gap in HSE06 is 3.11 eV, and without phonons nothing is absorbed between the two.", "The transition across r²SCAN+U's least direct gap, at a point near k = (0.26, 1, 0.32), is weak: its Kane energy 2|p|²/m is 0.09 eV, as a mean over polarisations. The first transition at that point whose mean Kane energy is 1 eV or more lies 2.12 eV higher.", "Some polarisation reaches 1 per μm at 3.25 eV, and at 3.43 eV all of them do, a spread of 0.17 eV. The first polarisation lies at 34° from a and the last along b, 90° apart.", "Up to 10 eV, the mean ε₂, smoothed by 0.1 eV, has peaks of 3.6 at 4.5 eV, 6.6 at 5.9 eV and 7.7 at 7.1 eV.", "Sunlight (AM1.5G) offers 1.3 mA/cm² above the band gap of 3.11 eV, of which a film 500 nm thick on a mirror, with no reflection at its front, absorbs 0.8 by direct transitions. With only the radiative loss of a perfect absorber with that gap, a film's efficiency would be 2.0%.", "The remaining notes are on the crystal's structure and ground state.", "The magnetic order is undecided, since the lowest states are too close to rank with confidence."]}, "run_times": {"this_property": ["HSE06 single point with band energies (11 atoms, 4×4×4 k-mesh, bands at 5 k-points, spin-polarised): 82 s on 16 vCPUs (AMD EPYC).", "r²SCAN+U single point with independent-particle optics (11 atoms, 288 k-points, 101 bands, k·p interpolation between the k-points, spin-polarised): 55 s on 16 vCPUs (AMD EPYC).", "r²SCAN+U single point with independent-particle optics (11 atoms, 288 k-points, 1 k-point for the optics, 31 empty bands, spin-polarised): 49 s on 16 vCPUs (Intel Xeon).", "Together these used 50 vCPU-minutes."]}}